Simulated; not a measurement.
{"formula": "Sr4MgZn", "space_group": "P4/mmm", "property": "surface energy and work function", "of": {"face": "(1 0 0)", "terminations": ["Sr2Mg, with Sr2Zn at 2.03 Å beneath it as cut", "Sr2Zn, with Sr2Mg at 2.03 Å beneath it as cut"]}, "method": {"name": "r²SCAN on a slab", "program": "dft", "known_error": "In our r²SCAN tests, work functions were 0.2 eV too low on average and up to 0.7 (37 faces of 16 crystals), and five elements' mean surface energies within 21% of measurement; compounds' are untested."}, "notes": ["The surface stress is rough: in our test on one face of a metal, it went from 0.8 to 1.9 N/m with the mesh and the thickness.", "The cut breaks 13.4 Sr–Sr (4.05 to 4.40 Å), 6.7 Sr–Mg (3.59 Å) and 6.7 Sr–Zn (3.41 Å) bonds per nm², for the two new faces together.", "The slab's two sides differ, so its energy and stress are their means, and any pair of numbers is in the order of the terminations.", "The slab is bare and stoichiometric. A learned potential (PET-OMat) chose its cut and starting positions, from which r²SCAN relaxed it, with its middle held. A reconstruction may have been missed, and no other thickness was tried."], "structure": {"cell": {"a": 4.055, "c": 14.702}, "sites": [["Sr", "2g", 0, 0, 0.3745], ["Sr", "2h", 0.5, 0.5, 0.1475], ["Mg", "1a", 0, 0, 0], ["Zn", "1d", 0.5, 0.5, 0.5]], "relaxed_in": "r²SCAN", "starting_structure": "a calculated one from the Open Quantum Materials Database", "slab": {"atoms": 24, "thickness_A": 16.2, "surface_cell": {"a": 4.05, "b": 14.7, "gamma": 90.0}}}, "values": {"mean_surface_energy_J_per_m2": 0.6, "work_function_eV": [2.86, 2.79], "mean_tensile_surface_stress_averaged_over_directions_N_per_m": 0.2, "outer_atoms_move_out_from_slab_middle_A": [{"Sr": -0.12, "Mg": 0.1}, {"Sr": 0.03, "Zn": -0.37}]}, "ground_state": {"method": "r²SCAN", "program": "dft", "energy_above_hull_meV_per_atom": 25, "magnetic_order": "none"}, "notes_on_the_results": {"notes": ["Another cut of this face gives 0.58 J/m²."]}, "run_times": {"this_property": ["The learned potential PET-OMat, first guess at the structure, which DFT may not use (6 atoms): 9 s on 4 vCPUs (AMD EPYC).", "The learned potential PET-OMat, screening and relaxations of candidate slabs, 3 runs (at most 112 atoms): from 55 s (1 face) to 4.2 min (13 faces) on 16 vCPUs, summing to 6.3 min.", "r²SCAN relaxation in a fixed cell (6 atoms, 81 k-points, cell with vacuum, 3 steps): 30 s on 4 vCPUs (Intel Xeon).", "r²SCAN relaxation in a fixed cell, 3 runs (cell with vacuum): from 27 s (24 atoms, 27 k-points, 4 steps) to 2.6 min (48 atoms, 18 k-points, 6 steps) on 16 vCPUs, summing to 5.6 min.", "r²SCAN single point, 4 runs (6 atoms): from 32 s (980 k-points) to 72 s (952 k-points) on 4 vCPUs (Intel Xeon), summing to 3.4 min.", "r²SCAN single point, 4 runs: from 15 s (12 atoms, 448 k-points) to 2.4 min (24 atoms, 56 k-points, cell with vacuum) on 16 vCPUs, summing to 5.0 min.", "Together these used 4.8 vCPU-hours.", "These runs were for 4 cuts of its faces together."]}}